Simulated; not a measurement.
{"formula": "CaCuIn5", "space_group": "P4/mmm", "property": "electric field gradients and quadrupole couplings", "method": {"name": "r²SCAN", "program": "dft", "known_error": "In our tests on 74 crystals, 83 quadrupole couplings of various elements lay typically 10% from the measured ones, and within 25% four times in five, though small ones can be far off."}, "notes": ["Spin–orbit coupling is left out, which can move the gradients at and beside In. In our tests it moved some heavy elements' by next to nothing, and Bi's in Bi₂Se₃ by over half."], "caution": "Some of these results are doubtful; see the notes after them.", "structure": {"cell": {"a": 4.685, "c": 7.524}, "sites": [["Ca", "1a", 0, 0, 0], ["Cu", "1b", 0, 0, 0.5], ["In", "1c", 0.5, 0.5, 0], ["In", "4i", 0, 0.5, 0.3008]], "relaxed_in": "r²SCAN", "starting_structure": "a calculated one from the Alexandria database"}, "values": {"sites": null}, "ground_state": {"method": "r²SCAN", "program": "dft", "energy_above_hull_meV_per_atom": 34, "magnetic_order": "none"}, "notes_on_the_results": {"notes": ["The gradients are for atoms at rest. Vzz is the tensor's principal value of largest size, in 10²¹ V/m², and η its asymmetry. C_Q is the size of eQVzz/h, for ⁶³Cu, which has spin 3/2 and Q = −220 mb (Stone, IAEA, INDC(NDS)-0833, 2021). A site's number counts its element's sites in the structure's order. None is given as a value, since a gradient at Cu didn't settle.", "The gradient at Cu didn't settle, since its Vzz of about +0.05 changes by 0.10 on a coarser mesh of k-points.", "Vzz at other sites: Ca +0.44, In1 +7.50, In2 +12.3.", "At another element's site that isn't called unsure, a coarser mesh of k-points may change the gradient by up to a quarter, or by 0.04 × 10²¹ V/m² where it is small."]}, "run_times": {"this_property": ["r²SCAN single point with electric field gradients (7 atoms, 2,366 k-points): 12 s on 16 vCPUs (AMD EPYC).", "r²SCAN single point with electric field gradients (7 atoms, 1,210 k-points): 24 s on 4 vCPUs (AMD EPYC).", "Together these used 4.8 vCPU-minutes."]}}